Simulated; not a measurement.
{"formula": "ZrSnO4", "space_group": "I-4m2", "property": "lattice thermal conductivity", "of": {"temperature_K": 300}, "method": {"name": "the phonons' Boltzmann equation with three-phonon, four-phonon and isotope scattering, and wave-like tunnelling between branches, on forces from r²SCAN", "program": "The DFT code, phono3py 4.13 and FourPhonon 1.3, with our own scripts for the force constants", "known_error": "In our test of r²SCAN near 300 K on 44 crystals that are bonded in three dimensions, it lay typically 13% above single crystals' measured values and 50% above polycrystals', and one in ten was off by a factor of 2."}, "notes": ["The crystal is taken as perfectly ordered, and any mixing of its elements on one kind of site, as in a solid solution, would usually lower the conductivity, and greatly if their masses differ widely.", "The conductivity is a mean over directions, for the perfect lattice as it is at 0 K, whether or not that survives to this temperature.", "The force constants were fitted to the forces in 156 randomly displaced supercells, with Born charges found by perturbation theory with r²SCAN.", "The strongest bonds set the cubic forces' share, which says little of a loosely held atom.", "The carriers' medians are weighted by the heat that each mode carries, and that of the free path needn't be the product of the other two. These medians follow whichever modes still carry the heat, so more scattering can raise them.", "Branches are counted from the lowest at each wavevector.", "The phonons' mesh has 2,250 wavevectors, and a listed mode's share of the heat is that of all its equivalent wavevectors together. The modes nearest Γ also stand for the longer waves that the mesh misses, so their shares, and those of the lowest frequencies, depend on the mesh.", "Tunnelling between branches is in the conductivity, and is left out of the shares of the heat and of the medians.", "The grains' walls are taken to scatter every phonon. The values by axis within one grain have the bulk crystal's tunnelling.", "An element's sites are numbered in the order in which the structure lists them.", "Wavevectors q are in the reciprocal axes of the conventional cell.", "The values leave out spin–orbit coupling.", "The remaining notes are on the crystal's structure and ground state.", "The gap in r²SCAN is typically 20 to 30% too narrow, by our tests."], "caution": "The crystal's structure or ground state is in some doubt; see the notes after the results.", "structure": {"cell": {"a": 3.969, "c": 10.718}, "sites": [["Zr", "2a", 0, 0, 0], ["Sn", "2c", 0, 0.5, 0.25], ["O", "4e", 0, 0, 0.2027], ["O", "4f", 0, 0.5, 0.0541]], "relaxed_in": "r²SCAN", "starting_structure": "a calculated one from the Alexandria database"}, "values": {"conductivity_W_per_m_K": 19, "conductivity_by_axis_W_per_m_K": {"a": 23, "b": 23, "c": 12}, "isotopically_pure_conductivity_W_per_m_K": 20, "conductivity_in_100_nm_grains_W_per_m_K": 12, "conductivity_by_axis_within_one_100_nm_grain_W_per_m_K": {"a": 15, "b": 15, "c": 7.0}, "frequency_below_which_heat_is_carried_in_100_nm_grains_cm-1": {"50%": 109, "90%": 281}, "percent_of_heat_by_the_lowest_three_branches_in_100_nm_grains": 67, "lattice_thermal_diffusivity_mm2_per_s": 8.7, "isochoric_heat_capacity_MJ_per_m3_K": 2.23, "heat_carriers": {"median_free_path_nm": 47, "median_speed_km_per_s": 3.3, "median_lifetime_ps": 13, "percent_of_heat_capacity_that_carries_half_the_heat": 3.2}, "frequency_below_which_heat_is_carried_cm-1": {"50%": 86, "90%": 250}, "percent_of_heat_by_frequency_cm-1": {"0 to 50": 22, "50 to 100": 38, "100 to 150": 16, "150 to 200": 7, "200 to 250": 7, "250 to 300": 5, "300 to 350": 1, "over 350": 4}, "percent_of_heat_by_branch": {"1": 33, "2": 27, "3": 18, "4": 3, "5": 4, "6": 3, "7 to 18": 12}, "modes_that_carry_the_most_heat": [{"branch": 3, "at": "q = (0, 0, 1/5)", "equivalent_wavevectors": 2, "frequency_cm-1": 41, "speed_km_per_s": 6.5, "lifetime_ps": 97, "percent_of_heat": 1.9}, {"branch": 2, "at": "q = (1/15, 0, 0)", "equivalent_wavevectors": 4, "frequency_cm-1": 14, "speed_km_per_s": 2.5, "lifetime_ps": 370, "percent_of_heat": 1.9}, {"branch": 1, "at": "q = (1/15, 0, 1/5)", "equivalent_wavevectors": 8, "frequency_cm-1": 21, "speed_km_per_s": 2.5, "lifetime_ps": 170, "percent_of_heat": 1.6}, {"branch": 2, "at": "q = (1/15, 0, 1/5)", "equivalent_wavevectors": 8, "frequency_cm-1": 29, "speed_km_per_s": 3.5, "lifetime_ps": 84, "percent_of_heat": 1.6}, {"branch": 3, "at": "q = (1/15, 0, 1/5)", "equivalent_wavevectors": 8, "frequency_cm-1": 54, "speed_km_per_s": 6.4, "lifetime_ps": 25, "percent_of_heat": 1.5}, {"branch": 1, "at": "q = (1/15, 0, 0)", "equivalent_wavevectors": 4, "frequency_cm-1": 12, "speed_km_per_s": 2.6, "lifetime_ps": 250, "percent_of_heat": 1.4}, {"branch": 3, "at": "q = (1/15, 0, 0)", "equivalent_wavevectors": 4, "frequency_cm-1": 43, "speed_km_per_s": 7.5, "lifetime_ps": 24, "percent_of_heat": 1.1}, {"branch": 2, "at": "q = (2/15, 1/15, 1/5)", "equivalent_wavevectors": 16, "frequency_cm-1": 51, "speed_km_per_s": 4.5, "lifetime_ps": 24, "percent_of_heat": 1.1}], "heat_capacity_weighted_anharmonic_linewidth_percent_of_frequency": 1.2, "cubic_forces_at_classical_thermal_displacements_percent_of_harmonic": 13, "four_phonon_percent_of_heat_carrying_phonons_scattering": 6, "tunnelling_percent_of_conductivity": 1}, "ground_state": {"method": "r²SCAN", "program": "dft", "energy_above_hull_meV_per_atom": 86, "magnetic_order": "none"}, "notes_on_the_results": {"notes": ["The conductivity would be 7% higher without four-phonon scattering, and 2% lower in the relaxation-time approximation.", "Our own correction for the longest sound waves, which phono3py's mesh samples poorly, gives 7% of the conductivity.", "By the fitted force constants, the lowest optical mode at Γ is 145 cm⁻¹, moving the atoms mostly perpendicular to c, with 36% of its kinetic energy on Zr, 33% on O (20% on O2 and 13% on O1) and 31% on Sn; and the lowest mode of the waves that double the cell, at the zone-boundary point q = (0, 0, 1), is 42 cm⁻¹, moving the atoms mostly perpendicular to c, with 45% of its kinetic energy on Sn, 33% on Zr and 22% on O (12% on O1 and 10% on O2).", "A separate calculation of its harmonic spectrum, by frozen waves, found no imaginary mode at its own wavevectors.", "The remaining notes are on the crystal's structure and ground state.", "Another structure of this formula, one from Alexandria in space group Cmmm, lies 44 meV per atom below the crystal."]}, "run_times": {"this_property": ["Drawing of randomly displaced supercells: 1 s on 4 vCPUs (AMD EPYC).", "r²SCAN single point, 160 runs: from 7 s (18 atoms, 12 k-points) to 22 s (30 atoms, 15 k-points) on 4 vCPUs (AMD EPYC), summing to 29 min.", "r²SCAN DFPT permittivity and Born charges with their ground state (6 atoms, 128 k-points, further k-points of its own for the field's response): 12 s on 4 vCPUs (AMD EPYC).", "phono3py and FourPhonon, phonon Boltzmann transport with three-phonon scattering and randomly sampled four-phonon processes, after a fit of force constants to given forces (6 atoms, 2,250 three-phonon q-points): 4.3 min on 16 vCPUs (AMD EPYC).", "Together these used 3.1 vCPU-hours."]}}